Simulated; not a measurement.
{"formula": "TlCoInCl6", "space_group": "C2", "property": "electric field gradients and quadrupole couplings", "method": {"name": "r²SCAN+U+rVV10 (U = 2.3 eV on Co)", "program": "dft", "known_error": "In our tests on 74 crystals, none a known magnet or with a U, 83 quadrupole couplings lay typically 10% from the measured ones, but small ones can be far off, and in four salts with nearly degenerate d orbitals Fe's Mössbauer splittings were mostly 1.6 to 3 times too large."}, "notes": ["The gradients are for atoms at rest. Vzz is the tensor's principal value of largest size. A coupling is the size of eQVzz/h, for the isotope's tabulated quadrupole moment Q (Stone, IAEA, INDC(NDS)-0833, 2021). A site's number counts its element's sites in the structure's order.", "Spin–orbit coupling is left out, which can move the gradients at and beside Tl and In. In our tests it moved some heavy elements' by next to nothing, and Bi's in Bi₂Se₃ by over half.", "We haven't compared a gradient at Tl with measurement, so the known error doesn't cover it.", "The gradients are those of the magnetic state, whose order, uneven filling of the orbitals or slight distortion can give a site a gradient or an asymmetry that the structure's symmetry forbids. Where it makes a site's atoms differ, the largest is given. An NQR line leaves out the hyperfine field of that order, which would split it.", "The remaining notes are on the crystal's structure and ground state.", "The crystal's structure is within 0.1 Å of space group P312.", "In our tests on five chlorides and bromides, the gap in r²SCAN with a U was up to 1.5 eV too narrow.", "r²SCAN+U+rVV10 can choose the wrong magnetic order, or give one to a crystal that really has none.", "With a U, an order of the d orbitals can distort a crystal far more than it really does."], "caution": "Some of these results are doubtful; see the notes after them.", "structure": {"cell": {"a": 6.426, "b": 11.189, "c": 6.962, "beta": 90.16}, "sites": [["Tl", "2a", 0, 0, 0], ["Co", "2b", 0, 0.6666, 0.5], ["In", "2b", 0, 0.3336, 0.5], ["Cl", "4c", 0.1243, 0.5042, 0.7078], ["Cl", "4c", 0.1774, 0.813, 0.7042], ["Cl", "4c", 0.1904, 0.1826, 0.705]], "relaxed_in": "r²SCAN+U+rVV10 (U = 2.3 eV on Co)", "starting_structure": "a calculated one from the Alexandria database"}, "values": {"sites": {"Tl": {"Vzz_1e21_V_per_m2": -5.63, "asymmetry": 0.02}, "Co": {"Vzz_1e21_V_per_m2": 8.24, "asymmetry": 0.24, "isotope": "59Co", "quadrupole_coupling_size_MHz": 83.7, "highest_NQR_line_MHz": 17.8}, "In": {"Vzz_1e21_V_per_m2": 0.61, "asymmetry": 0.81, "isotope": "115In", "quadrupole_coupling_size_MHz": 11.4, "highest_NQR_line_MHz": 1.8}, "Cl1": {"Vzz_1e21_V_per_m2": -10.4, "asymmetry": 0.66, "Vzz_axis": "at 87° to its shortest bond (to Co)", "isotope": "35Cl", "quadrupole_coupling_size_MHz": 20.5, "highest_NQR_line_MHz": 11.0}, "Cl2": {"Vzz_1e21_V_per_m2": -10.1, "asymmetry": 0.67, "Vzz_axis": "at 88° to its shortest bond (to Co)", "isotope": "35Cl", "quadrupole_coupling_size_MHz": 20.0, "highest_NQR_line_MHz": 10.7}, "Cl3": {"Vzz_1e21_V_per_m2": -10.3, "asymmetry": 0.68, "Vzz_axis": "at 89° to its shortest bond (to Co)", "isotope": "35Cl", "quadrupole_coupling_size_MHz": 20.3, "highest_NQR_line_MHz": 10.9}}}, "ground_state": {"method": "r²SCAN+U+rVV10", "program": "dft", "energy_above_hull_meV_per_atom": 24, "magnetic_order": "antiferromagnetic", "kind_of_order_is_decided_in_this_method": false}, "notes_on_the_results": {"notes": ["By Löwdin's projections, Cl1's p orbital along the axis of Vzz holds 1.94 electrons, and the two across it 1.77 each on average; Cl2's p orbital along the axis of Vzz holds 1.94 electrons, and the two across it 1.77 each on average; Cl3's p orbital along the axis of Vzz holds 1.94 electrons, and the two across it 1.77 each on average. These counts move charge from anions to cations, so they compare only between sites with like neighbours, and to about 0.03 electron. In our tests an imbalance of under 0.2 electron followed the gradient poorly.", "Where the asymmetry is near 1, Vzz's sign and axis say little.", "The remaining notes are on the crystal's structure and ground state.", "The crystal's relaxation began in space group P312 with 9 atoms in the primitive cell, and didn't keep that symmetry.", "The magnetic order is undecided, since the lowest states are too close to rank with confidence.", "The gap depends on the order: in r²SCAN+U+rVV10 and on the same k-points, another state, with a net moment of 3.0 μB per formula unit, has a gap that is 0.18 eV narrower.", "The electrons with a U may settle in several states, and this is the lowest that a search found in this cell."]}, "run_times": {"this_property": ["r²SCAN+U+rVV10 single point with electric field gradients (18 atoms, 72 k-points, spin-polarised): 49 s on 16 vCPUs (AMD EPYC).", "r²SCAN+U+rVV10 single point (18 atoms, 72 k-points, spin-polarised): 3.0 min on 16 vCPUs (Intel Xeon).", "Together these used 62 vCPU-minutes."]}}